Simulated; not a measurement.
{"formula": "LaOs2Si2", "space_group": "I4/mmm", "property": "electron–phonon coupling and superconductivity", "method": {"name": "Harmonic phonons and their coupling to the electrons by linear response in r²SCAN, without spin–orbit coupling, and then the isotropic Eliashberg equations, with an assumed μ* of 0.13, the conventional value (arXiv:cond-mat/9604124), which we take at the phonons' root mean square energy", "program": "dft", "known_error": "In our tests on 39 superconductors it gave 0.3 to 5.5 times the measured transition temperature, and typically 1.3 times, on 20 its λ was typically 1.5 times the value inferred from experiment, and a few metals that hardly superconduct, or don't, got transitions of up to 12 K."}, "notes": ["The mesh of phonons stands for a supercell 12 Å wide. The electrons' smearing of 0.4 eV, with which the phonons were calculated, can hide a weak charge-density wave. For the sums over the Fermi surface, the phonons and their coupling were interpolated onto a much denser mesh.", "Spin–orbit coupling is left out, which may matter with Os.", "A transition temperature of zero means that none was found down to 0.1 K."], "caution": "Some of these results are doubtful; see the notes after them.", "values": {"electron_phonon_coupling_lambda": 0.26, "lambda_by_the_element_that_moves": {"La": 0.07, "Os": 0.13, "Si": 0.06}, "three_lowest_branches_share_of_lambda_percent": 33, "most_strongly_coupled_share_of_the_zone_that_gives_half_of_lambda_percent": 42, "superconducting_temperature_K": 0.0, "superconducting_temperature_at_other_mu_star_K": {"0.10": 0, "0.16": 0}, "superconducting_temperature_anisotropic_K": 0.0, "sommerfeld_coefficient_with_phonon_enhancement_mJ_per_K2_per_mol_of_formula_units": 5.9, "states_of_both_spins_at_fermi_level_per_eV_per_atom": 0.4, "plasma_energy_eV": 4.2, "root_mean_square_fermi_speed_1e6_m_per_s": 0.55, "coupling_weighted_logarithmic_mean_phonon_energy_meV": 17, "coupling_weighted_root_mean_square_phonon_energy_meV": 24, "lambda_times_mean_square_phonon_energy_meV2": 160, "phonon_energy_below_which_half_of_lambda_lies_meV": 15, "highest_phonon_energy_meV": 51}, "structure": {"cell": {"a": 4.234, "c": 10.019}, "sites": [["La", "2a", 0, 0, 0], ["Os", "4d", 0, 0.5, 0.25], ["Si", "4e", 0, 0, 0.3612]], "relaxed_in": "r²SCAN", "starting_structure": "a calculated one from the Materials Project"}, "ground_state": {"method": "r²SCAN", "program": "dft", "energy_above_hull_meV_per_atom": 0, "magnetic_order": "none"}, "notes_on_the_results": {"notes": ["The density of states is averaged over much less than 0.1 eV, and a mean over that range differs from it.", "With an eighth of the points on the mesh for the Fermi surface, λ comes out within 1%. The full mesh's density of states is within 3% of the converged one. The phonons' own mesh wasn't refined. At q = (0.5, 0, 0.5) in the reciprocal axes of the cell that is given, where a distortion would double the primitive cell, the phonons are merely interpolated, so an instability there could be missed."]}, "run_times": {"this_property": ["r²SCAN single point, 2 runs (5 atoms): 6 s (128 k-points) and 11 s (972 k-points) on 4 vCPUs (Intel Xeon).", "r²SCAN relaxation (5 atoms, 400 k-points, 3 steps): 11 s on 4 vCPUs (Intel Xeon).", "r²SCAN DFPT electron–phonon coupling with its ground state, Boltzmann resistivity and Eliashberg equations (5 atoms, 432 k-points, 16-point q-mesh, 8,192-point fine k- and q-mesh): 47 min on 16 vCPUs (Intel Xeon).", "Together these used 13 vCPU-hours."]}}